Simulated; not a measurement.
{"formula": "BaCaAu2P2", "space_group": "P-3m1", "property": "Mössbauer parameters", "of": {"nucleus": "197Au"}, "method": {"name": "r²SCAN", "program": "dft", "known_error": "Those of linear gold(I) were 11 to 38% too small, and those of square-planar gold(III) up to 1.9 mm/s off, most of all where the measured one is near zero."}, "notes": ["Spin–orbit coupling is left out, which can move the gradients at and beside Au. In our tests it moved some heavy elements' by next to nothing, and Bi's in Bi₂Se₃ by over half.", "The line was fitted to shifts from −1.47 to +2.45 mm/s, so one outside that range may be further off."], "values": {"sites": {"Au": {"isomer_shift_mm_per_s": null, "quadrupole_splitting_mm_per_s": 5.65, "Vzz_1e21_V_per_m2": 53.2, "asymmetry": 0, "Vzz_axis": "along c"}}}, "structure": {"cell": {"a": 4.346, "c": 8.486}, "sites": [["Ba", "1a", 0, 0, 0], ["Ca", "1b", 0, 0, 0.5], ["Au", "2d", "1/3", "2/3", 0.2792], ["P", "2d", "1/3", "2/3", 0.7315]], "relaxed_in": "r²SCAN", "starting_structure": "a calculated one from the Open Quantum Materials Database"}, "ground_state": {"method": "r²SCAN", "program": "dft", "energy_above_hull_meV_per_atom": 0, "magnetic_order": "none"}, "notes_on_the_results": {"notes": ["The parameters are for atoms at rest. Velocities are for the γ ray of 77.3 keV. The splitting has the sign of eQVzz, for the ground level's tabulated quadrupole moment Q of +547 mb (Stone, IAEA, INDC(NDS)-0833, 2021).", "At Au the isomer shift comes out as +3.31 mm/s.", "By Löwdin's projections in the DFT code, Au's d orbitals hold 9.62 electrons, and dxy + dx²−y² − (dxz + dyz)/2 − dz² is −0.05, with z along the axis of Vzz. These counts move charge from anions to cations, so they compare only between sites with like neighbours, and to about 0.03 electron. A positive imbalance makes Vzz more positive, but uneven p orbitals, which aren't counted, often outweigh it.", "The isomer shift is against a source in Pt, from the density at the nucleus by a straight line that is fitted to the measured shifts of 12 sites. It misses those by nearly a fifth of their range, so the shift isn't given as a value."]}, "run_times": {"this_property": ["r²SCAN single point with electric field gradients (6 atoms, 3,630 k-points): 36 s on 4 vCPUs (Intel Xeon).", "r²SCAN single point with electric field gradients on a coarser k-mesh as a check (6 atoms, 1,800 k-points): 30 s on 4 vCPUs (Intel Xeon).", "r²SCAN single point (6 atoms, 882 k-points): 12 s on 4 vCPUs (AMD EPYC).", "Together these used 5.2 vCPU-minutes."]}}